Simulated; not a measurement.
{"formula": "Na2ZnGe2Se6", "space_group": "I4/mcm", "property": "relaxed structure and ground state", "method": {"name": "BLYP", "program": "dft", "in_general": "The crystal is relaxed with density functional theory in a plane-wave PAW code, using BLYP, a GGA functional, with spin. DFT starts from a learned potential's guess (PET-MAD or PET-OMat) where that lies near the starting structure, and from the starting structure too where the guess goes far. A few collinear magnetic orders are tried wherever a moment survives, and the relaxation keeps the starting symmetry unless such an order lowers it. All this is at 0 K, for perfectly ordered crystals, without zero-point energy, spin–orbit coupling, a Hubbard U or long-range dispersion forces."}, "values": {"volume_Å3_per_atom": 30.17, "density_g_per_cm3": 3.65, "formation_energy_eV_per_atom": -0.643, "band_gap_eV": 1.39, "least_direct_gap_eV": 1.44, "magnetic_order": "none"}, "structure": {"cell": {"a": 8.229, "c": 19.605}, "sites": [["Na", "8f", 0, 0, 0.1317], ["Zn", "4b", 0, 0.5, 0.25], ["Ge", "8g", 0, 0.5, 0.0839], ["Se", "8h", 0.1569, 0.6569, 0], ["Se", "16l", 0.1611, 0.6611, 0.3392]], "relaxed_in": "BLYP", "starting_structure": "a measured one from the Crystallography Open Database", "before_relaxation": {"space_group": "I4/mcm", "cell": {"a": 7.757, "c": 18.734}, "sites": [["Na", "8f", 0, 0, 0.1171], ["Zn", "4b", 0, 0.5, 0.25], ["Ge", "8g", 0, 0.5, 0.0853], ["Se", "8h", 0.1623, 0.6623, 0], ["Se", "16l", 0.1683, 0.6683, 0.3386]]}}, "measured": ["Measured at an unlisted temperature: a = 7.757 Å and c = 18.734 Å (Zhou et al., Dalton Transactions, 2016; COD 7038847). The relaxed volume is 17.8% larger. In the measured cell, the relaxed fractional coordinates put every atom within 0.28 Å of its measured place."], "notes_on_the_results": {"notes": ["Relaxed Na₂ZnGe₂Se₆: space group I4/mcm, 22 atoms in the primitive cell, 30.17 Å³ per atom, 3.65 g/cm³", "Neighbours: Na has 4 Se at 3.14 Å [NaSe₄, all to one side, with angles of 88 and 159°]. Zn has 4 Se at 2.56 Å [ZnSe₄ tetrahedron, angles 94 to 118°]. Ge has 4 Se (2 at 2.41 and 2 at 2.46 Å) [GeSe₄ tetrahedron, angles 96 to 115°]. Se1 has 2 Ge at 2.46 Å (84° apart). Se2 has 1 Ge at 2.41 Å, 1 Zn at 2.56 Å (Ge–Se–Zn 82°) and 2 Na at 3.14 Å. The shortest Zn–Ge distance is 3.26 Å and Ge–Ge 3.29 Å.", "Formation energy: −0.643 eV per atom, from bcc Na (space group Im-3m), hcp Zn (space group P6_3/mmc), Ge (space group Fd-3m) and trigonal Se (space group P3_121).", "Magnetism: no moments survive from a start with parallel spins.", "Band gap (BLYP): 1.39 eV, indirect, from a point near k = (0.21, 0.21, 0) to the zone-boundary point k = (0, 0, 1). The least direct gap is 1.44 eV, at the zone-boundary point k = (0, 0, 1). Here k is in the reciprocal axes of the conventional cell."]}, "run_times": {"this_calculation": ["BLYP single point, 2 runs (22 atoms): 17 s (16 k-points, spin-polarised) and 24 s (75 k-points) on 4 vCPUs (AMD EPYC).", "BLYP relaxation (22 atoms, 16 k-points, 6 steps): 31 s on 4 vCPUs (AMD EPYC).", "BLYP single point with band energies (22 atoms, 16 k-points, bands at 32 k-points): 20 s on 16 vCPUs (Intel Xeon).", "BLYP single point with band energies (22 atoms, 16 k-points, bands at 21 k-points): 29 s on 4 vCPUs (AMD EPYC).", "Together these used 12 vCPU-minutes."]}}